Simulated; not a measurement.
{"material": "amorphous Ti₇₄Ba₂₆ oxide", "nominal_atomic_percent": {"Ba": 9.49, "O": 63.5, "Ti": 27.01}, "how_its_cells_were_made": "The learned potential PET-MAD-S 1.6 cooled 6 melts of about 100 atoms (starting temperature 3400 to 3900 K) at 74 to 87 K/ps, with its pressure corrected to DFT's, to 45% of their starting temperature, and then to 300 K in a few ps. VASP, in r²SCAN+rVV10 without spin, then relaxed each glass's atoms and volume at 0 K. Springs kept the hot anions from pairing. So fast a quench leaves more disorder than a real glass has, and the composition may really crystallise or unmix.", "cell": "Number 5 of 6. One cell's values scatter about the glass's.", "atoms_in_the_cell": {"Ba": 9, "O": 63, "Ti": 27}, "structure": {"method": "A learned potential's quench, last relaxed in r²SCAN+rVV10 by our DFT code.", "cubic_cell_side_angstrom": 10.976, "positions_angstrom": {"Ba": [[3.08, 0.45, 9.42], [2.4, 10.64, 3.46], [9.33, 4.39, 5.83], [9.94, 6.97, 8.77], [7.23, 1.68, 8.17], [0.2, 8.66, 1.25], [6.79, 0.63, 0.91], [6.94, 7.3, 2.28], [5.45, 9.28, 5.43]], "O": [[10.89, 3.54, 10.95], [0.41, 3.11, 2.59], [8.72, 2.95, 3.84], [9.23, 2.0, 1.61], [7.82, 8.54, 4.53], [6.02, 9.1, 0.4], [0.62, 6.06, 0.17], [4.16, 0.53, 5.19], [6.34, 2.32, 2.9], [2.58, 3.33, 8.84], [1.45, 7.61, 6.34], [2.52, 2.64, 5.85], [9.14, 0.56, 4.38], [1.97, 6.92, 9.11], [6.61, 8.6, 7.72], [1.64, 5.16, 3.07], [4.85, 3.89, 4.79], [1.13, 4.72, 5.56], [7.92, 3.97, 0.38], [4.57, 7.18, 7.09], [3.31, 6.95, 0.95], [10.23, 9.0, 4.0], [6.0, 5.82, 0.24], [0.03, 2.78, 7.4], [2.44, 4.3, 0.6], [4.19, 1.15, 0.87], [0.14, 9.15, 8.97], [5.88, 3.53, 9.56], [4.42, 8.41, 9.64], [2.91, 2.46, 3.16], [5.77, 10.89, 9.28], [4.4, 8.5, 2.74], [3.31, 4.88, 7.07], [6.89, 10.81, 3.53], [1.66, 1.66, 0.43], [9.37, 0.5, 7.24], [8.62, 9.38, 1.8], [0.54, 4.84, 8.57], [0.89, 10.54, 5.71], [8.3, 9.92, 9.5], [5.82, 4.96, 7.36], [0.26, 2.17, 4.85], [7.35, 6.47, 9.12], [4.67, 5.68, 2.61], [3.32, 6.41, 4.74], [8.38, 6.66, 6.61], [10.11, 8.73, 6.77], [6.52, 1.84, 5.71], [3.86, 5.33, 9.73], [2.78, 9.39, 7.67], [10.64, 10.77, 10.87], [0.13, 0.44, 2.34], [4.77, 3.6, 1.32], [1.71, 7.8, 3.38], [6.1, 6.56, 5.28], [8.71, 4.13, 8.77], [7.17, 4.8, 2.91], [4.61, 2.27, 7.56], [2.81, 9.69, 0.68], [9.81, 5.21, 2.06], [9.78, 1.65, 9.66], [10.4, 6.47, 4.77], [0.76, 0.3, 8.05]], "Ti": [[3.14, 2.45, 1.3], [4.15, 8.63, 0.56], [9.43, 7.93, 5.33], [1.58, 3.43, 4.09], [6.47, 9.31, 9.47], [10.23, 1.66, 3.32], [4.46, 2.14, 5.74], [10.92, 1.01, 6.54], [10.29, 3.37, 9.18], [5.55, 3.99, 3.03], [0.61, 4.76, 1.5], [10.82, 1.5, 0.53], [8.68, 9.85, 3.49], [4.33, 5.3, 0.64], [7.37, 1.48, 4.19], [6.72, 6.76, 7.36], [4.7, 5.63, 5.78], [7.09, 4.8, 10.0], [3.34, 7.04, 2.93], [4.41, 4.02, 8.41], [1.78, 3.76, 7.14], [1.3, 6.6, 4.89], [0.94, 9.38, 7.13], [10.02, 10.64, 9.11], [1.86, 5.25, 9.87], [3.35, 7.78, 8.29], [8.6, 3.88, 2.09]]}}, "density": {"method": "The volume that VASP's r²SCAN+rVV10 gave after the learned potential's quench.", "known_error": "It was 4% from the measured density (root mean square) in 45 oxide glasses and dense films.", "g_per_cm3": 4.44}, "thermal_conductivity": {"method": "Calculated by the harmonic theory of Allen and Feldman, in r²SCAN+rVV10 without spin, by our plane-wave PAW DFT code. That relaxed the cell's atoms again at its volume, to 0.003 eV/Å, and found its force constants by perturbation theory, at 500 eV and Γ. They were interpolated to 4×4×4 wavevectors, with the long-ranged forces of the Born charges. A mode's diffusivity sums its couplings to the others by the heat flux, and we gave that sum's delta function a Gaussian's standard deviation of 1.1 meV, which is four spacings of the lower half of the modes. The modes have Bose–Einstein statistics, and the structure is frozen at every temperature. Anharmonicity, the long free paths of sound waves, any electrons' heat and a film's interfaces are left out.", "known_error": "It usually reads low, and it failed its check on films. For about 55 bulk oxide glasses at room temperature, it gave a median 0.8 of the measured value, and 0.65 to 1.1 for eight in ten. About a quarter of those were measured as diffusivities, which we multiplied by our own heat capacities. For 19 oxide and nitride films the median was 0.8 too, but that range was 0.5 to 1.6, and it predicted the changes between one laboratory's films no better than assuming none. In–Zn and In–Ga–Zn oxides read 0.45 to 0.75, and no oxide of Hf or Zr could be checked. Other temperatures are nearly unchecked, and the cold values can be much lower still, as Si₃N₄'s was at 100 K.", "at_300_k_w_per_m_k": 0.83, "along_x_y_and_z_at_300_k_w_per_m_k": [0.839, 0.716, 0.936], "by_temperature_w_per_m_k": {"100 K": 0.392, "150 K": 0.555, "200 K": 0.677, "250 K": 0.766, "300 K": 0.83, "400 K": 0.913, "500 K": 0.96, "600 K": 0.988}}, "dielectric_response": {"method": "Perturbation theory in r²SCAN+rVV10 by our DFT code, on a shifted 2×2×2 mesh, with the ions' part from the harmonic modes at Γ. One soft mode can dominate that part in a cell.", "known_error": "These weren't themselves checked against measurements. In 356 oxide cells both constants were a median 2% above those of a method in VASP, whose static constant erred by about 25% against measured oxides. That one was 1.6 to 1.8 times too high for five of nine films with much La or Zr, and only 0.4 to 0.6 of the four highest measured constants, those of Nb₂O₅, SrTa₂O₆, LaLuO₃ and a bismuth borate.", "electronic_dielectric_constant": 4.59, "static_dielectric_constant": 21.5, "mean_born_charges_e": {"Ba": 2.94, "O": -2.45, "Ti": 4.74}}, "run_times": ["r²SCAN+rVV10 relaxation, perturbation theory with a field and Allen–Feldman sums in our DFT code (99 atoms): 535 s on 16 vCPUs (AMD EPYC)."]}